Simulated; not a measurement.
{"formula": "SrMn2As2", "space_group": "P-3m1", "property": "sound speeds, the Debye temperature, and rough estimates of the thermal conductivity", "method": {"name": "Christoffel's equation for sound, starting from the crystal as relaxed in LDA", "program": "dft", "run_in": "LDA", "by_quantity": ["Debye temperature, longitudinal speed of sound, transverse speed of sound: LDA, from the elastic constants"], "in_general": "The elastic constants, from strained cells in the ground state's own method, give the speeds and the Debye temperature. Cahill's model gives the conductivity of a glass, and Slack's formula a rough one for the crystal, with no scattering calculated and the anharmonicity guessed from Poisson's ratio. In our test on 51 measured crystals, with r²SCAN's elastic constants, Slack's was typically off by a factor of 2.6, either way. The ground state's own program gives the stresses. Our own scripts fit the elastic constants to them, and apply the published formulas."}, "structure": {"cell": {"a": 3.997, "c": 7.107}, "sites": [["Sr", "1a", 0, 0, 0], ["Mn", "2d", "1/3", "2/3", 0.3929], ["As", "2d", "1/3", "2/3", 0.7184]], "relaxed_in": "LDA", "starting_structure": "a calculated one from the Materials Project"}, "values": {"longitudinal_sound_speed_of_a_polycrystal_in_km/s": 4.33, "shear_sound_speed_of_a_polycrystal_in_km/s": 2.45, "Debye_mean_of_the_sound_speeds_in_km/s": 2.67, "highest_sound_speed_in_any_direction_in_km/s": 4.91, "lowest_sound_speed_in_any_direction_in_km/s": 1.85, "acoustic_impedance_of_a_polycrystal_in_MRayl": 25.4, "Debye_temperature_from_the_elastic_constants_in_K": 295, "least_lattice_thermal_conductivity_at_300_K_by_Cahill's_model_in_W/(m_K)": 0.66, "lattice_thermal_conductivity_at_300_K_by_Slack's_formula_in_W/(m_K)": null}, "notes_on_the_results": {"notes": ["Sound, from the elastic constants by the DFT code's LDA: in a polycrystal 4.33 km/s lengthwise and 2.45 in shear, from a bulk modulus of 62.8 GPa, a shear modulus of 35.3 GPa and a density of 5.87 g/cm³. Its acoustic impedance is 25.4 MRayl.", "The three waves' speeds in km/s are 4.12, 3.11 and 1.85 along a; 4.79, 2.84 and 2.84 along c. Over all directions they range from 1.85 to 4.91.", "Debye temperature: 295 K, from a mean speed of 2.67 km/s, which is over the single crystal's directions and weights the slowest waves most.", "Cahill's model gives 0.66 W/(m K) at 300 K for the conductivity that its lattice would have as a glass, which is roughly the least that it could have.", "In LDA it is a metal, whose electrons carry and scatter heat, so Slack's estimate is left out."]}, "run_times": {"this_calculation": ["LDA relaxation in a fixed cell for the elastic constants, 5 runs (5 atoms, 2,890 k-points, spin-polarised): from 40 s (3 steps) to 4.9 min (4 steps) on 16 vCPUs, summing to 13 min."]}}